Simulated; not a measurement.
{"formula": "CdMnV2O7", "space_group": "C2", "property": "band gap", "method": {"name": "HSE06, without phonons or spin–orbit coupling", "program": "dft", "known_error": "In our tests on 44 magnetic insulators of 3d metals, HSE06 missed the measured gap, mostly an edge of absorption, by 0.7 eV on average, and was usually too wide."}, "notes": ["Whether the gap is direct is judged in the zone of the magnetic cell, which is twice as large as the crystal's primitive cell and folds its bands.", "Excitations within a partly filled d shell can absorb light far below this gap.", "The remaining notes are on the crystal's structure and ground state.", "r²SCAN+U can choose the wrong magnetic order, or give one to a crystal that really has none."], "values": {"band_gap_eV": 2.93, "gap_type": "indirect", "least_direct_gap_eV": 2.98, "sizes_of_the_largest_moments_within_atomic_spheres_μB": {"Mn": 4.21}}, "structure": {"cell": {"a": 6.913, "b": 8.828, "c": 4.96, "beta": 103.27}, "sites": [["Cd", "2a", 0, 0, 0], ["Mn", "2a", 0, 0.3853, 0], ["V", "4c", 0.2284, 0.7026, 0.4069], ["O", "2b", 0, 0.7295, 0.5], ["O", "4c", 0.1006, 0.1985, 0.284], ["O", "4c", 0.2161, 0.5393, 0.2262], ["O", "4c", 0.2471, 0.3553, 0.7945]], "relaxed_in": "r²SCAN+U (U = 1.7 eV on Mn and 1 eV on V)", "starting_structure": "a calculated one from the Open Quantum Materials Database"}, "ground_state": {"method": "r²SCAN+U", "program": "dft", "energy_above_hull_meV_per_atom": 1, "band_gap_eV": 2.0, "magnetic_order": "antiferromagnetic"}, "run_times": {"this_property": ["HSE06 single point with band energies (22 atoms, 30 k-points, bands at 7 k-points, spin-polarised): 37 s on 16 vCPUs (AMD EPYC)."]}}